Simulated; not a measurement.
{"formula": "Li4Ba3Sb4", "space_group": "Immm", "property": "orbital make-up of the electronic states", "method": {"name": "r²SCAN+rVV10, with Löwdin's projections of the states", "program": "our DFT code", "known_error": "In our tests on 61 crystals, our DFT code and VASP agreed within 0.05 eV on a centre and 1 point on a share nine times in ten, but another choice of orbitals often changes a share by 10 to 60% of itself, and typically moves a centre by 0.1 eV, or by 0.3 for an early metal's d and 0.7 for a metal's p."}, "notes": ["Our DFT code projects the states on free atoms' orbitals, made orthogonal by Löwdin's method, and our own script averages over energy, so counts and shares are approximate.", "A shell's centre is the mean energy of the middle 80% of its filled states, over all its element's atoms, and its marks are the means around their 10% and 90% points. Its count includes its share of the bonds, so a formally empty shell has one too.", "Energies are from the Fermi level, and states are counted down to −17 eV. A shell may have gaps between its marks, so its centre is a mean and needn't be a level. Weight in a distant band can pull a mark far out, and the centre too.", "Densities of states are of both spins, and are converged to about 5%, except beside narrow peaks and in dips. Those at the Fermi level are averaged over about 0.1 eV, so beside a steep edge they take in its tail.", "The rest of the states lies in shells that aren't named, such as most elements' outer s, or in no orbital, as between the atoms. Most metals' empty p shells aren't projected on, so their neighbours' counts and shares take in part of that weight.", "The empty d shell of Ba is projected on for the shares, and not for the counts.", "The d shell of Ba is wide enough to take in part of the neighbours' states, so its weight at the Fermi level can be too high.", "These states are calculated without spin–orbit coupling, which would split Ba 5p and Sb 5p."], "caution": "The crystal's structure or ground state is in some doubt; see the notes after the results.", "values": {"filled_shells": {"Ba 5p": {"electrons_per_atom": 6.0, "centre_eV": -13.58, "lower_mark_eV": -13.8, "upper_mark_eV": -13.2}, "Sb 5s": {"electrons_per_atom": 1.7, "centre_eV": -8.49, "lower_mark_eV": -9.9, "upper_mark_eV": -7.4}, "Sb 5p": {"electrons_per_atom": 4.7, "centre_eV": -1.7, "lower_mark_eV": -3.1, "upper_mark_eV": -0.7}}, "states_at_the_fermi_level_per_eV_per_atom": 0.065, "mean_states_per_eV_per_atom_in_ranges_from_the_fermi_level": {"−1.5 to 0 eV": 0.63, "−0.3 to 0 eV": 0.11, "0 to 0.3 eV": 0.054, "0 to 1.5 eV": 0.12}, "shares_at_the_fermi_level_percent": {"Sb 5p": 59, "Ba 5d": 32, "Sb 5s": 4, "the rest": 5}, "states_at_the_fermi_level_per_eV_per_atom_of_its_element": {"Ba 5d": 0.076, "Sb 5s": 0.007, "Sb 5p": 0.1}}, "structure": {"cell": {"a": 5.006, "b": 7.627, "c": 16.466}, "sites": [["Li", "8l", 0, 0.3065, 0.3246], ["Ba", "2a", 0, 0, 0], ["Ba", "4j", 0.5, 0, 0.3677], ["Sb", "4h", 0, 0.1854, 0.5], ["Sb", "4i", 0, 0, 0.2131]], "relaxed_in": "r²SCAN+rVV10", "starting_structure": "a calculated one from the Materials Project"}, "ground_state": {"method": "r²SCAN+rVV10", "program": "our DFT code", "energy_above_hull_meV_per_atom": 0, "magnetic_order": "none"}, "notes_on_the_results": {"notes": ["Within 1.5 eV of the Fermi level the density of states, per eV and atom and averaged over about 0.1 eV, is highest (1.25) at −1.10 eV. It stays above half of that from −1.73 to −0.78 eV, which reaches beyond those 1.5 eV. Within 1.5 eV of the Fermi level it is lowest (0.053) at +0.15 eV.", "The remaining notes are on the crystal's structure and ground state.", "The ground state's bands, in r²SCAN+rVV10, touch or overlap only slightly, and that functional can close a real gap."]}, "run_times": {"this_property": ["Our DFT code, r²SCAN+rVV10 single point with density of states, 2 runs (11 atoms, 8×8×8 k-mesh, 14×14×14 k-mesh for the density of states): 58 to 69 s each on 16 vCPUs (AMD EPYC).", "Of these, the runs added for the analysis of the shells (methods run: r²SCAN+rVV10) used 18 vCPU-minutes.", "Of these, the runs added for the analysis of the Fermi level (methods run: r²SCAN+rVV10) used 15 vCPU-minutes.", "A calculation may also rest on runs that weren't added for it."]}}